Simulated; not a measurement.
{"formula": "LiCeSn", "space_group": "P6_3mc", "property": "a calculation that gave no result", "of": {"calculation": "the analysis of the Fermi level"}, "method": {"name": "the analysis of the Fermi level, for the crystal as relaxed in r²SCAN", "program": "dft"}, "notes": ["The remaining notes are on the crystal's structure and ground state.", "r²SCAN leaves the 4f electron of trivalent Ce at the Fermi level, which can make an insulator a metal. A partly filled 4f shell has several states in r²SCAN, and a calculation can end in one that is up to 0.1 eV per atom above the lowest.", "r²SCAN can give a metal moments that are too large, or that the real one lacks, and can choose the wrong order."], "caution": "The crystal's structure or ground state is in some doubt; see the notes after the results.", "structure": {"cell": {"a": 9.588, "c": 7.892}, "sites": [["Li", "2b", "1/3", "2/3", 0], ["Li", "6c", 0.1669, 0.8331, 0.3728], ["Ce", "2a", 0, 0, 0.1667], ["Ce", "6c", 0.4876, 0.5124, 0.6705], ["Sn", "2b", "1/3", "2/3", 0.3991], ["Sn", "6c", 0.1667, 0.8333, 0.9404]], "relaxed_in": "r²SCAN", "starting_structure": "a calculated one from the Materials Project"}, "ground_state": {"method": "r²SCAN", "program": "dft", "energy_above_hull_meV_per_atom": 0, "magnetic_order": "ferrimagnetic", "kind_of_order_is_decided_in_this_method": false}, "notes_on_the_results": {"notes": ["The DFT code has no result, since this run didn't finish.", "The remaining notes are on the crystal's structure and ground state.", "The magnetic order is undecided, since the lowest states are too close to rank with confidence.", "A further run with spin–orbit coupling ended with markedly other moments than the ground state's, which may or may not be the coupling's doing."]}, "run_times": {"this_calculation": ["r²SCAN single point with density of states, with its SCF unconverged, 2 runs (24 atoms, 576-point k-mesh for the density of states, spin-polarised): 34 min (5×5×5 k-mesh) and 4.0 h (7×7×7 k-mesh) on 16 vCPUs (AMD EPYC).", "r²SCAN single point with density of states (24 atoms, 5×5×5 k-mesh, 576-point k-mesh for the density of states, spin-polarised): 81 min on 32 vCPUs (Intel Xeon).", "r²SCAN single point with density of states, out of memory (24 atoms, 7×7×7 k-mesh, 576-point k-mesh for the density of states, spin-polarised): 6 s on 32 vCPUs (AMD EPYC).", "r²SCAN single point with density of states, unfinished (24 atoms, 7×7×7 k-mesh, 576-point k-mesh for the density of states, spin-polarised): 5.4 h on 16 vCPUs (AMD EPYC).", "Together these used 202 vCPU-hours."]}}